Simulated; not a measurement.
{"material": "amorphous Mg₀.₈B₀.₂O₁.₁ on GaN", "family": "amorphous insulators on GaN and silicon carbide", "design": {"channel": "GaN", "host": "Mg", "guest": "B", "share": 0.2, "nitrogen": 0}, "what": "one cell of amorphous Mg₀.₈B₀.₂O₁.₁", "formula": "Mg48B12O66", "method": "Quenched from the melt with the learned potential PET-MAD, which also gave the vibrations, and relaxed with its cell in r²SCAN (our DFT code). The gap with vibrations is from one snapshot, so its difference from the gap at rest is noisy. A gap is at Γ. It passes over one filled level for every 20 anions, and up to as many empty ones that are spread over fewer than ten atoms. The optical permittivity is from r²SCAN in VASP.", "check_against_measurements": {"summary": "Barriers for holes were compared with 18 photoemission values from three groups, mostly of simple oxides on GaN. A change of insulator within one group's values was 0.63 eV off, against 1.03 eV for predicting no change, but among the metal oxides alone it was hardly better than predicting no change. Barriers for electrons failed the same check (1.6 eV off, no better than no change), and oxynitrides, the interface's own dipole and the other properties are unchecked.", "properties": {"barrier for holes": {"bar": "missed, with an error in a change of 0.63 eV, where 0.5 was allowed and predicting no change gives 1.03", "least_change_taken_as_resolved": "0.65 eV"}}, "failed": {"barrier for electrons": "an error in a change of 1.63 eV, against a bar of 0.50 and 1.60 for predicting no change"}}, "known_limit": "Against 12 measured cases on GaN and SiC, ten of this method's conduction edges were within about 0.8 eV, as often high as low. MgO's was about 3 eV too low, and that of an oxide of Al and Ti 1.5 eV too high. So a change in the barrier for electrons between insulators was no better than predicting none.", "caveats": ["By our own rule, a cell is partly crystallised if its cations' strongest Bragg peak is over half a perfect crystal's. Glassy ones have 0.15 to 0.4 of it, and some lie between.", "The hybrid's gaps of these glasses can miss those of real films by about 2 eV either way. Silica's is 9.9 eV against a measured 8.9 (Afanas'ev and Stesmans, 2000), and MgO's barriers on GaN are 2.3 eV for holes and 0.1 for electrons, against a measured 1.2 and 2.8 (Supardan and colleagues, 2019)."], "quench_ps": 14.1, "partly_crystallised": false, "density_g_cm3": 2.708, "optical_permittivity_zz": 2.671, "gap_ev": {"r2scan": 3.853, "hse06": 4.868, "dielectric_dependent_pbe0": 6.793, "dielectric_dependent_pbe0_with_vibrations": 6.628}, "cations": {"B": {"anions_around": 3.083, "median_bond_angstrom": 1.381}, "Mg": {"anions_around": 4.562, "median_bond_angstrom": 2.02}}, "largest_force_left_ev_angstrom": 0.042, "structure_from_learned_potential": {"lattice_angstrom": [[11.275, 0.0, 0.0], [0.0, 11.275, 0.0], [0.0, 0.0, 11.275]], "sites_fractional": [["B", 0.8654, 0.8442, 0.384], ["Mg", 0.7545, 0.3982, 0.8949], ["O", 0.5185, 0.6737, 0.7602], ["O", 0.6644, 0.2575, 0.945], ["Mg", 0.0021, 0.4302, 0.9142], ["B", 0.1109, 0.0097, 0.4218], ["O", 0.9006, 0.2938, 0.8922], ["Mg", 0.353, 0.0908, 0.7875], ["Mg", 0.8631, 0.5818, 0.7662], ["O", 0.8382, 0.9452, 0.3288], ["O", 0.3698, 0.6977, 0.5094], ["O", 0.9705, 0.8652, 0.6787], ["Mg", 0.7831, 0.892, 0.6393], ["O", 0.7689, 0.0513, 0.5754], ["B", 0.6679, 0.0272, 0.1842], ["O", 0.1184, 0.4651, 0.0316], ["B", 0.9084, 0.2674, 0.2292], ["O", 0.786, 0.2514, 0.6463], ["Mg", 0.4732, 0.9665, 0.2911], ["Mg", 0.3437, 0.3895, 0.704], ["O", 0.7441, 0.4863, 0.4485], ["O", 0.3385, 0.8528, 0.325], ["Mg", 0.8851, 0.1687, 0.7686], ["O", 0.867, 0.5399, 0.953], ["O", 0.2829, 0.2314, 0.6981], ["O", 0.3299, 0.9831, 0.6023], ["O", 0.504, 0.3998, 0.3179], ["Mg", 0.24, 0.9469, 0.2138], ["Mg", 0.3933, 0.6957, 0.0315], ["Mg", 0.2664, 0.8289, 0.883], ["Mg", 0.0906, 0.2545, 0.3806], ["Mg", 0.7007, 0.0237, 0.4134], ["O", 0.1784, 0.3487, 0.2616], ["O", 0.8129, 0.8056, 0.4856], ["O", 0.9185, 0.2167, 0.3394], ["B", 0.7432, 0.9562, 0.9274], ["Mg", 0.1379, 0.2573, 0.7922], ["Mg", 0.5853, 0.8036, 0.8918], ["O", 0.6049, 0.9209, 0.1692], ["Mg", 0.3746, 0.6797, 0.2994], ["Mg", 0.323, 0.182, 0.0549], ["O", 0.1005, 0.4504, 0.7682], ["Mg", 0.3565, 0.6668, 0.6856], ["Mg", 0.8878, 0.7219, 0.9805], ["Mg", 0.5394, 0.7602, 0.4517], ["O", 0.8082, 0.7469, 0.7341], ["O", 0.1694, 0.2146, 0.9704], ["Mg", 0.5973, 0.128, 0.8582], ["O", 0.0399, 0.4018, 0.4593], ["Mg", 0.5037, 0.329, 0.9692], ["O", 0.2182, 0.7597, 0.7173], ["Mg", 0.1526, 0.6291, 0.089], ["O", 0.812, 0.0468, 0.8794], ["Mg", 0.8776, 0.3862, 0.4034], ["O", 0.6217, 0.676, 0.5763], ["O", 0.7685, 0.0604, 0.1293], ["Mg", 0.5398, 0.2351, 0.3458], ["O", 0.5215, 0.1063, 0.708], ["Mg", 0.8138, 0.182, 0.0079], ["O", 0.2121, 0.8459, 0.0756], ["B", 0.619, 0.5626, 0.0439], ["O", 0.7717, 0.8421, 0.955], ["O", 0.6563, 0.2073, 0.4892], ["O", 0.4251, 0.8417, 0.9475], ["Mg", 0.7881, 0.6358, 0.5368], ["B", 0.9406, 0.6891, 0.2501], ["O", 0.8631, 0.3795, 0.2241], ["Mg", 0.6273, 0.5179, 0.3117], ["B", 0.0908, 0.8578, 0.0648], ["O", 0.9557, 0.21, 0.1321], ["O", 0.0445, 0.1151, 0.758], ["Mg", 0.8547, 0.5222, 0.1309], ["O", 0.4072, 0.4324, 0.8504], ["O", 0.6218, 0.9761, 0.9297], ["O", 0.9868, 0.7095, 0.8291], ["O", 0.2585, 0.6423, 0.929], ["O", 0.6147, 0.0983, 0.2723], ["O", 0.0961, 0.0044, 0.3011], ["O", 0.2898, 0.5182, 0.6006], ["O", 0.2219, 0.9855, 0.8388], ["O", 0.5141, 0.3992, 0.6233], ["O", 0.4391, 0.1413, 0.9359], ["Mg", 0.942, 0.0337, 0.205], ["Mg", 0.1112, 0.3091, 0.1055], ["O", 0.6061, 0.4851, 0.9538], ["Mg", 0.1273, 0.9613, 0.6893], ["Mg", 0.6926, 0.3999, 0.5951], ["Mg", 0.5552, 0.5021, 0.7822], ["O", 0.31, 0.5293, 0.387], ["O", 0.1572, 0.6358, 0.4804], ["O", 0.9575, 0.7662, 0.3456], ["Mg", 0.503, 0.9688, 0.6115], ["Mg", 0.4714, 0.9867, 0.0283], ["O", 0.3713, 0.0501, 0.1649], ["O", 0.3186, 0.5977, 0.1569], ["O", 0.5753, 0.6781, 0.0336], ["O", 0.9457, 0.6055, 0.6053], ["O", 0.8379, 0.6967, 0.1836], ["Mg", 0.1392, 0.6301, 0.8055], ["O", 0.5549, 0.932, 0.4492], ["Mg", 0.0816, 0.4971, 0.5947], ["Mg", 0.0948, 0.0631, 0.9244], ["B", 0.9264, 0.7772, 0.7479], ["Mg", 0.5133, 0.2288, 0.5978], ["O", 0.0372, 0.9678, 0.0621], ["O", 0.0161, 0.5948, 0.2346], ["Mg", 0.3446, 0.4267, 0.228], ["O", 0.3712, 0.347, 0.0796], ["Mg", 0.0317, 0.7504, 0.5317], ["O", 0.6779, 0.5328, 0.1455], ["Mg", 0.2809, 0.8519, 0.4955], ["B", 0.5875, 0.7322, 0.6763], ["Mg", 0.1265, 0.5035, 0.3434], ["B", 0.7408, 0.1687, 0.5722], ["O", 0.5557, 0.6813, 0.3042], ["O", 0.7265, 0.4822, 0.7407], ["O", 0.0315, 0.7536, 0.0604], ["O", 0.6049, 0.8516, 0.6964], ["O", 0.1353, 0.1181, 0.4732], ["B", 0.2778, 0.5966, 0.4937], ["O", 0.1133, 0.9101, 0.4953], ["Mg", 0.2857, 0.1424, 0.5476], ["O", 0.4062, 0.2324, 0.4636], ["Mg", 0.4184, 0.4147, 0.4695], ["Mg", 0.2881, 0.4657, 0.973], ["Mg", 0.6606, 0.749, 0.1756]]}, "structure_after_r2scan": {"lattice_angstrom": [[11.265, -0.008, -0.006], [-0.008, 11.138, 0.017], [-0.006, 0.017, 11.495]], "sites_fractional": [["B", 0.8493, 0.8401, 0.3837], ["Mg", 0.7551, 0.398, 0.8944], ["O", 0.5237, 0.682, 0.7604], ["O", 0.6667, 0.2551, 0.9434], ["Mg", 0.0005, 0.4324, 0.9141], ["B", 0.1125, 0.0033, 0.4107], ["O", 0.9023, 0.2921, 0.89], ["Mg", 0.3557, 0.0981, 0.7906], ["Mg", 0.8564, 0.588, 0.7625], ["O", 0.8305, 0.9416, 0.3253], ["O", 0.3563, 0.7054, 0.5062], ["O", 0.978, 0.8598, 0.6646], ["Mg", 0.7832, 0.892, 0.633], ["O", 0.7751, 0.0509, 0.5677], ["B", 0.6659, 0.0366, 0.1811], ["O", 0.1134, 0.4668, 0.0332], ["B", 0.9104, 0.2656, 0.2239], ["O", 0.7856, 0.2492, 0.6494], ["Mg", 0.4714, 0.9729, 0.2839], ["Mg", 0.3478, 0.3907, 0.7054], ["O", 0.7445, 0.4769, 0.4449], ["O", 0.3398, 0.8589, 0.3146], ["Mg", 0.8876, 0.1635, 0.7698], ["O", 0.8651, 0.5431, 0.9518], ["O", 0.28, 0.2335, 0.6984], ["O", 0.3235, 0.9825, 0.6014], ["O", 0.5015, 0.4063, 0.3234], ["Mg", 0.2391, 0.9473, 0.2057], ["Mg", 0.3923, 0.6885, 0.0468], ["Mg", 0.2695, 0.8275, 0.8982], ["Mg", 0.0898, 0.2508, 0.3752], ["Mg", 0.7013, 0.0386, 0.4074], ["O", 0.1761, 0.3491, 0.2606], ["O", 0.7779, 0.803, 0.4749], ["O", 0.9166, 0.2086, 0.3307], ["B", 0.7389, 0.9494, 0.9254], ["Mg", 0.1358, 0.2596, 0.7917], ["Mg", 0.5818, 0.7898, 0.9074], ["O", 0.6006, 0.9303, 0.1638], ["Mg", 0.3846, 0.6841, 0.3168], ["Mg", 0.3255, 0.1866, 0.0527], ["O", 0.0982, 0.4522, 0.7687], ["Mg", 0.3591, 0.6814, 0.6779], ["Mg", 0.8902, 0.724, 0.9666], ["Mg", 0.5933, 0.7809, 0.4548], ["O", 0.8103, 0.763, 0.7462], ["O", 0.1728, 0.2207, 0.969], ["Mg", 0.5994, 0.1268, 0.8538], ["O", 0.0349, 0.3937, 0.4612], ["Mg", 0.506, 0.3294, 0.9704], ["O", 0.2233, 0.7652, 0.7333], ["Mg", 0.1516, 0.6302, 0.0979], ["O", 0.8101, 0.0398, 0.8792], ["Mg", 0.875, 0.3759, 0.3988], ["O", 0.6223, 0.6516, 0.5777], ["O", 0.768, 0.0646, 0.1276], ["Mg", 0.5364, 0.24, 0.3495], ["O", 0.5198, 0.1054, 0.7066], ["Mg", 0.8171, 0.1794, 0.004], ["O", 0.202, 0.8476, 0.0719], ["B", 0.6202, 0.5552, 0.0486], ["O", 0.7645, 0.838, 0.9703], ["O", 0.66, 0.2094, 0.4891], ["O", 0.4259, 0.8349, 0.9644], ["Mg", 0.7876, 0.6266, 0.5219], ["B", 0.936, 0.6838, 0.2653], ["O", 0.8716, 0.3811, 0.2231], ["Mg", 0.6298, 0.5195, 0.3099], ["B", 0.0801, 0.8571, 0.0632], ["O", 0.9575, 0.2099, 0.1278], ["O", 0.0484, 0.1112, 0.7614], ["Mg", 0.856, 0.5238, 0.1297], ["O", 0.4069, 0.4294, 0.852], ["O", 0.6172, 0.967, 0.9143], ["O", 0.9928, 0.7119, 0.8236], ["O", 0.2582, 0.6382, 0.9419], ["O", 0.6153, 0.1102, 0.2668], ["O", 0.0923, 0.999, 0.2923], ["O", 0.3027, 0.5228, 0.6061], ["O", 0.2328, 0.9871, 0.8461], ["O", 0.5168, 0.397, 0.6277], ["O", 0.4433, 0.1454, 0.9359], ["Mg", 0.9382, 0.032, 0.2013], ["Mg", 0.1099, 0.3105, 0.106], ["O", 0.607, 0.4872, 0.9522], ["Mg", 0.1511, 0.9433, 0.6954], ["Mg", 0.6931, 0.4029, 0.5983], ["Mg", 0.5545, 0.5038, 0.7841], ["O", 0.306, 0.5283, 0.3954], ["O", 0.1495, 0.6222, 0.4951], ["O", 0.9449, 0.7598, 0.3636], ["Mg", 0.4971, 0.9734, 0.6023], ["Mg", 0.4728, 0.9884, 0.0269], ["O", 0.3691, 0.054, 0.1587], ["O", 0.3165, 0.6048, 0.1751], ["O", 0.5754, 0.6721, 0.0472], ["O", 0.9338, 0.6077, 0.6052], ["O", 0.8321, 0.6889, 0.2031], ["Mg", 0.1467, 0.6286, 0.8109], ["O", 0.5502, 0.9501, 0.4396], ["Mg", 0.0662, 0.4929, 0.5968], ["Mg", 0.1, 0.0638, 0.9238], ["B", 0.9323, 0.7814, 0.7438], ["Mg", 0.5162, 0.2282, 0.5965], ["O", 0.0266, 0.9679, 0.0542], ["O", 0.0197, 0.5982, 0.2463], ["Mg", 0.344, 0.4309, 0.2312], ["O", 0.3741, 0.3528, 0.0823], ["Mg", 0.0359, 0.7494, 0.5284], ["O", 0.6785, 0.5151, 0.1447], ["Mg", 0.2903, 0.8649, 0.4772], ["B", 0.5893, 0.725, 0.6659], ["Mg", 0.1273, 0.5015, 0.3515], ["B", 0.7442, 0.1687, 0.5718], ["O", 0.5694, 0.6902, 0.3128], ["O", 0.7259, 0.4809, 0.7442], ["O", 0.0218, 0.7503, 0.0649], ["O", 0.6037, 0.8467, 0.6539], ["O", 0.1407, 0.1127, 0.4601], ["B", 0.2749, 0.5965, 0.5005], ["O", 0.1197, 0.9019, 0.4804], ["Mg", 0.2804, 0.146, 0.5499], ["O", 0.4061, 0.2336, 0.4681], ["Mg", 0.4199, 0.4206, 0.4757], ["Mg", 0.2838, 0.4587, 0.9708], ["Mg", 0.664, 0.7586, 0.1763]]}, "run_times": ["r²SCAN and HSE06 on the channel's crystal in our DFT code (4 atoms): 11 s on 16 vCPUs (Intel Xeon).", "melt, quench and vibrations of the glass with PET-MAD, 6 runs (126 atoms): 6,034 to 6,308 s each on 4 vCPUs (AMD EPYC).", "r²SCAN relaxation of the glass in our DFT code, 6 runs (126 atoms): 166 to 426 s each on 16 vCPUs (AMD EPYC).", "levels of the glass in our DFT code, once with HSE06 and twice with dielectric-dependent PBE0, 6 runs (126 atoms): 263 to 606 s each on 16 vCPUs (AMD EPYC, Intel Xeon).", "melt and quench of the insulator on the channel with PET-MAD, 10 runs (324 atoms): 1,649 to 8,373 s each on 16 vCPUs (AMD EPYC).", "r²SCAN relaxation of the stack in our DFT code, 10 runs (414 atoms): 363 to 1,148 s each on 16 vCPUs (AMD EPYC, Intel Xeon)."]}